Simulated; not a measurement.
{"formula": "BiSbO4", "space_group": "C2/c", "property": "the electronic and static permittivities, Born charges and optical vibrations at Γ", "method": {"name": "the dielectric response, starting from the crystal as relaxed in r²SCAN0", "program": "our DFT code", "run_in": "r²SCAN0", "as_run": ["Our DFT code calculated the response to a field and the vibrations at Γ by perturbation theory in r²SCAN0, for the relaxed crystal. The force constants come from a coarser k-mesh than usual, and are corrected by the change that r²SCAN shows between the two."], "by_quantity": ["birefringence: r²SCAN0, of the electrons alone, at long wavelengths; in size", "refractive index: r²SCAN0, of the electrons alone, at long wavelengths"], "in_general": "Perturbation theory gives the electronic permittivity and, except in most magnets, the Born charges. Where it can't take the ground state's functional, another stands in. Harmonic vibrations give the ions' part. Against measurements, r²SCAN's electronic permittivity was typically 5% off (HSE06's 2%), at worst 31% high or 66% low, and the top frequency 3%. Across 120 crystals, r²SCAN's static permittivity was typically 4% off below 20, and 21% above. Our DFT code gives the electrons' response and force constants. A repeat uses VASP. Our own scripts take slopes where runs give only forces or Berry phases, impose symmetry and sum rules, find the modes, and apply Gonze and Lee's formulas."}, "notes": ["Our DFT code calculated the response to a field and the vibrations at Γ by perturbation theory in r²SCAN0, for the relaxed crystal. The force constants come from a coarser k-mesh than usual, and are corrected by the change that r²SCAN shows between the two."], "structure": {"cell": {"a": 11.991, "b": 4.871, "c": 5.46, "beta": 104.71}, "sites": [["Bi", "4e", 0, 0.2349, 0.25], ["Sb", "4c", 0.25, 0.25, 0], ["O", "8f", 0.0966, 0.0913, 0.9609], ["O", "8f", 0.19, 0.4621, 0.6861]], "relaxed_in": "r²SCAN0", "starting_structure": "a measured one from the Crystallography Open Database"}, "values": {"electronic_permittivity": 4.38, "static_permittivity": 18.2, "refractive_index": 2.092, "birefringence": 0.096, "lowest_optical_vibration_at_Γ_in_cm⁻¹": 63, "highest_vibration_at_Γ_without_the_longitudinal_shift_in_cm⁻¹": 835, "highest_vibration_at_Γ_with_the_longitudinal_shift_in_cm⁻¹": 835}, "notes_on_the_results": {"notes": ["Electronic permittivity ε∞, with the ions held: 4.20 along b, and from 4.32 to 4.61 in the plane of a and c, with a mean of 4.38. Well below the gap and above the vibrations, the mean gives a refractive index of 2.092, and the birefringence is 0.096.", "Born charges in e, as means over directions: Bi +4.37 (principal values +4.02, +4.15 and +4.94), Sb +5.35 (principal values +4.71, +5.51 and +5.82), O1 −2.50 (principal values −3.39, −2.83 and −1.28), O2 −2.36 (principal values −3.13, −2.21 and −1.73).", "Static permittivity, with the ions free and the cell held: 13.0 along b, and from 17.2 to 24.3 in the plane of a and c, with a mean of 18.2. Of the 13.8 that the ions add to the mean, 3.54 comes from the vibration at 161 cm⁻¹ (kinetic energy 41% O, 37% Bi and 21% Sb), 2.33 from that at 83 cm⁻¹ (44% Bi, 39% Sb and 17% O) and 1.92 from that at 275 cm⁻¹ (76% O and 24% Sb). The polar vibrations' mean frequency, weighted by what each adds and taken over inverse squares, is 154 cm⁻¹.", "Optical vibrations at Γ, without the longitudinal shift, run from 63 to 835 cm⁻¹, and number 33. The lowest one's kinetic energy is 99% Bi, and the highest one's 100% O. With the field that a long polar wave brings, the polar vibrations reach 808 cm⁻¹ at most, so the highest frequency is still the 835 of one that isn't polar."]}, "run_times": {"this_calculation": ["Our DFT code, r²SCAN0 DFPT Γ-point phonons with their ground state (12 atoms, 30 k-points): 18 min on 16 vCPUs (Intel Xeon).", "Our DFT code, r²SCAN DFPT Γ-point phonons with their ground state, 2 runs (12 atoms): 7 s (30 k-points) and 11 s (60 k-points) on 16 vCPUs (AMD EPYC).", "Our DFT code, r²SCAN0 single point (12 atoms, 15 k-points): 6 s on 16 vCPUs (AMD EPYC).", "Our DFT code, r²SCAN0 DFPT permittivity and Born charges with their ground state, 2 runs (12 atoms): 1.8 min (15 k-points) and 9.0 min (60 k-points) on 16 vCPUs.", "Together these used 7.7 vCPU-hours."]}}